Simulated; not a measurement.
{"formula": "TaZn3Ga3", "space_group": "R-3m", "property": "electric field gradients and quadrupole couplings", "method": {"name": "r²SCAN", "program": "dft", "known_error": "In our tests on 74 crystals, 83 quadrupole couplings of various elements lay typically 10% from the measured ones, and within 25% four times in five, though small ones can be far off."}, "notes": ["The gradients are for atoms at rest. Vzz is the tensor's principal value of largest size. A coupling is the size of eQVzz/h, for the isotope's tabulated quadrupole moment Q (Stone, IAEA, INDC(NDS)-0833, 2021).", "Spin–orbit coupling is left out, which can move the gradients at and beside Ta. In our tests it moved some heavy elements' by next to nothing, and Bi's in Bi₂Se₃ by over half."], "caution": "Some of these results are doubtful; see the notes after them.", "values": {"sites": {"Ta": {"Vzz_1e21_V_per_m2": -3.34, "asymmetry": 0.0, "isotope": "181Ta", "quadrupole_coupling_size_MHz": 256, "highest_NQR_line_MHz": 54.8}, "Zn": {"Vzz_1e21_V_per_m2": -8.42, "asymmetry": 0.51, "isotope": "67Zn", "quadrupole_coupling_size_MHz": 24.9, "highest_NQR_line_MHz": 7.12}, "Ga": {"Vzz_1e21_V_per_m2": -10.6, "asymmetry": 0.33, "Vzz_axis": "at right angles to c (towards a neighbouring Ta)", "isotope": "69Ga", "quadrupole_coupling_size_MHz": 44.0, "highest_NQR_line_MHz": 22.4}}}, "structure": {"cell": {"a": 5.405, "c": 13.778}, "sites": [["Ta", "3a", 0, 0, 0], ["Zn", "9d", 0.5, 0, 0.5], ["Ga", "9e", 0.5, 0, 0]], "relaxed_in": "r²SCAN", "starting_structure": "a calculated one, made by putting other elements into a structure from the Materials Project or the Crystallography Open Database and relaxing it with the learned potential PET-OMat"}, "ground_state": {"method": "r²SCAN", "program": "dft", "energy_above_hull_meV_per_atom": 0, "magnetic_order": "none"}, "notes_on_the_results": {"notes": ["By Löwdin's projections, Ga's p orbital along the axis of Vzz holds 0.92 electrons, and the two across it 0.79 each on average. These counts move charge from anions to cations, so they compare only between sites with like neighbours, and to about 0.03 electron. In our tests an imbalance of under 0.2 electron followed the gradient poorly.", "At Ta and Zn, a coarser mesh of k-points may change the gradient by up to a quarter, or by 0.04 × 10²¹ V/m² where it is small."]}, "run_times": {"this_property": ["r²SCAN single point with electric field gradients (7 atoms, 15×15×15 k-mesh): 12 s on 16 vCPUs (AMD EPYC).", "r²SCAN single point with electric field gradients (7 atoms, 12×12×12 k-mesh): 25 s on 4 vCPUs (AMD EPYC).", "r²SCAN single point (7 atoms, 9×9×9 k-mesh): 19 s on 4 vCPUs (AMD EPYC).", "Together these used 6.1 vCPU-minutes."]}}